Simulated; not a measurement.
{"formula": "Ba3WP4", "space_group": "Pbca", "property": "refractive index and optical absorption", "method": {"name": "r²SCAN+rVV10 by independent particles, moved to HSE06's gap, without excitons, local fields, phonons or spin–orbit coupling", "program": "dft", "known_error": "In our tests on 54 crystals with direct gaps over 1.2 eV, it missed the refractive index measured below the gap by 3% on average, while Abbe numbers were about a quarter too high, and absorption near the edge was often only half the measured."}, "notes": ["If p, d or f levels of W form a band edge, spin–orbit coupling mixes them, which can brighten a weak or forbidden transition, though not one that parity forbids, and can shrink the spread between polarisations.", "The onsets share the error of HSE06's gap. In our tests on 150 semiconductors to which it gave 1 to 4 eV, HSE06 missed the measured gap by 0.3 eV on average, and was up to about 1 eV too narrow in ionic ones."], "caution": "The crystal's structure or ground state is in some doubt; see the notes after the results.", "values": {"refractive_index_at_long_wavelengths": 3.02, "electronic_permittivity": 9.13, "refractive_index_at_589_nm": 3.52, "refractive_index_at_589_nm_by_polarisation": {"along a": 3.77, "along b": 3.51, "along c": 3.26}, "birefringence_at_long_wavelengths": 0.104, "birefringence_at_589_nm": 0.514, "abbe_number": null, "onset_of_direct_absorption_at_1_per_μm_eV": 1.52, "onset_above_band_gap_eV": 0.13, "onset_of_direct_absorption_at_10_per_μm_eV": 1.72, "direct_absorption_at_589_nm_per_μm": 31, "efficiency_of_an_ideal_solar_cell_0.5_μm_thick_by_direct_absorption_percent": 30.2}, "structure": {"cell": {"a": 11.834, "b": 13.58, "c": 12.732}, "sites": [["Ba", "8c", 0.0229, 0.1093, 0.1401], ["Ba", "8c", 0.1349, 0.6562, 0.0206], ["Ba", "8c", 0.1973, 0.102, 0.7185], ["W", "8c", 0.1906, 0.1051, 0.3999], ["P", "8c", 0.054, 0.5047, 0.8473], ["P", "8c", 0.1173, 0.2272, 0.4993], ["P", "8c", 0.1808, 0.5238, 0.5014], ["P", "8c", 0.2187, 0.6706, 0.2574]], "relaxed_in": "r²SCAN+rVV10", "starting_structure": "a guess, made by putting other elements into another crystal's structure, and relaxing or resizing it with learned potentials"}, "ground_state": {"method": "r²SCAN+rVV10", "program": "dft", "energy_above_hull_meV_per_atom": 0, "magnetic_order": "none"}, "notes_on_the_results": {"notes": ["Every transition is moved up by 0.33 eV, which makes the least direct gap 1.40 eV, as in HSE06. That is also its band gap.", "The transition across r²SCAN+rVV10's least direct gap, at Γ, is weak: its Kane energy 2|p|²/m is 0.21 eV, as a mean over polarisations (0.00 along a, 0.63 along b and 0.00 along c). The first transition at that point whose mean Kane energy is 1 eV or more lies 0.34 eV higher.", "Some polarisation reaches 1 per μm at 1.41 eV, and at 1.58 eV all of them do, a spread of 0.18 eV. By axis, it is first reached at 1.54 eV along a, 1.41 eV along b and 1.58 eV along c.", "Up to 8 eV, the mean ε₂, smoothed by 0.1 eV, has peaks of 11 at 2.1 eV and 6.9 at 4.3 eV.", "Light of 589 nm lies above the direct gap, so the index there is the real part of a complex one, which we haven't tested and which can change fast with the wavelength. The mean index doesn't rise from 656 nm to 486, where it is 4.06 and 2.87, so it has no Abbe number.", "Sunlight (AM1.5G) offers 33.1 mA/cm² above the band gap of 1.40 eV, of which a film 500 nm thick on a mirror, with no reflection at its front, absorbs 29.9. With only the radiative loss of a perfect absorber with that gap, a film's efficiency would be 30.2%.", "The remaining notes are on the crystal's structure and ground state.", "At its size, the gap in r²SCAN+rVV10 is typically 20 to 40% too narrow, by our tests, and can be under half the real one."]}, "run_times": {"this_property": ["HSE06 single point with band energies (64 atoms, 2 k-points, bands at 7 k-points): 94 s on 32 vCPUs (Intel Xeon).", "r²SCAN+rVV10 single point with independent-particle optics (64 atoms, 8 k-points, 767 bands, k·p interpolation between the k-points): 3.5 min on 16 vCPUs (Intel Xeon).", "r²SCAN+rVV10 single point with independent-particle optics (64 atoms, 8 k-points, 1 k-point for the optics, 262 empty bands): 3.8 min on 16 vCPUs (Intel Xeon).", "Together these used 2.8 vCPU-hours."]}}